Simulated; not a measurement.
{"formula": "SrCa2O3", "space_group": "P-3m1", "property": "point defect", "of": {"defect": "La on Ca's site"}, "method": {"name": "DD-RSH-CAM supercell at one k-point, with the atoms held where r²SCAN left them after a search in PBEsol, and corrected for its size", "program": "VASP 6.6.1, with our DFT code for the band gap and the permittivities, and pydefect 0.10.1 for the correction", "known_error": "Seventeen donors' levels were 0.19 eV from measured ones on average, but the six deeper than 0.1 eV were 0.4 off and the worst 1.7."}, "notes": ["Charges from +1 to −1 were calculated, in a supercell of 54 atoms whose images lie 10.4 Å apart. There, at one mean-value k-point, away from Γ, VASP relaxed nine defect structures with PBEsol, and then, with r²SCAN, the best at each charge that the defect held. A relaxation stops, often at its first step in the second functional, once it is predicted to gain under 4 meV more in the first or 8 meV in the second, and that gain is counted. One that runs out of steps may have up to 50 meV left. The size correction (after Kumagai and Oba) uses a static permittivity of 15.2 to 15.3 by axis.", "The remaining notes are on the crystal's structure and ground state.", "The gap in r²SCAN is typically 20 to 30% too narrow, by our tests."], "caution": "Some of these results are doubtful; see the notes after them.", "structure": {"cell": {"a": 3.474, "c": 8.536}, "sites": [["Sr", "1a", 0, 0, 0], ["Ca", "2d", "1/3", "2/3", 0.3401], ["O", "1b", 0, 0, 0.5], ["O", "2d", "1/3", "2/3", 0.8198]], "relaxed_in": "r²SCAN", "starting_structure": "a calculated one from the Open Quantum Materials Database"}, "values": {"stable_charges": null, "transition_levels": null}, "ground_state": {"method": "r²SCAN", "program": "our DFT code", "energy_above_hull_meV_per_atom": 25, "magnetic_order": "none"}, "notes_on_the_results": {"notes": ["VASP then ran DD-RSH-CAM on two of the defect's structures and on the perfect cell, with the atoms held. Those are the states that were stable in r²SCAN or might become so, with any other spin that lay lowest in PBEsol but that neither of the two could hold, and the hybrid hasn't tested any other charge. The valence-band top is the perfect cell's highest level, moved by r²SCAN's step from its k-point to the true top, and the gap of 6.7 eV is DD-RSH-CAM's by our DFT code. DD-RSH-CAM's share of exact exchange falls from 100% at short range to 28% at long range, which is the inverse of the crystal's electronic permittivity, and is half way between at 0.3 Å.", "Its levels in DD-RSH-CAM aren't settled, since at a charge of 0 a carrier has a wide orbital, which in so small a cell gains up to 0.5 eV too much by exchange with itself.", "Counting from the valence-band top, the study from r²SCAN's energies, in HSE06's gap of 5.0 eV, has (+1/0) shallow, about 0.032 eV from the conduction-band bottom by a hydrogen-like model.", "These further numbers aren't settled. By DD-RSH-CAM's own states, at +1 and 0, (+1/0) lies 0.52 eV below the conduction-band bottom. The energy of so spread an electron depends on the cell. At its one k-point, the perfect crystal's lowest empty level lies 0.39 eV above the conduction-band bottom, and the electron gains up to 0.54 eV by exchange with itself."]}, "run_times": {"this_property": ["Our DFT code, r²SCAN DFPT permittivity and Born charges with their ground state (6 atoms, 144 k-points, further k-points of its own for the field's response): 25 s on 4 vCPUs (AMD EPYC 7R13).", "Our DFT code, RPA@r²SCAN dielectric matrix at one q-point with its ground state (6 atoms, 9 k-points, 801 empty bands, 150 eV screening cutoff): 5 s on 4 vCPUs (AMD EPYC).", "Our DFT code, DD-RSH-CAM single point (6 atoms, 81 k-points): 14 s on 16 vCPUs (Intel Xeon).", "Our DFT code, DD-RSH-CAM's screened stand-in single point with band energies (6 atoms, 81 k-points, bands at 1 k-point): 14 s on 16 vCPUs (AMD EPYC).", "Our DFT code, r²SCAN single point (6 atoms, 144 k-points): 4 s on 4 vCPUs (AMD EPYC).", "Our DFT code, HSE06 single point with band energies (6 atoms, 81 k-points, bands at 1 k-point): 15 s on 16 vCPUs (AMD EPYC).", "Our DFT code, r²SCAN single point with band energies (6 atoms, 243 k-points, bands at 4 k-points): 5 s on 4 vCPUs (AMD EPYC).", "Our DFT code, r²SCAN DFPT Γ-point phonons, permittivity and Born charges with their ground state (6 atoms, 144 k-points, further k-points of its own for the field's response): 31 s on 4 vCPUs (AMD EPYC).", "pydefect, finite-size charge corrections, 10 runs: 2 s each on 4 vCPUs (AMD EPYC), summing to 20 s.", "Its runs, timed or not, include those on the perfect crystal, and the semilocal search for the defect's structures."]}}